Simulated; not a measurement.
{"formula": "CaPd3V4O12", "space_group": "R-3", "property": "magnetic moments under pressure", "method": {"name": "r²SCAN+U (U = 1 eV on V), from cells of slightly less and more volume with the shape and atoms relaxed, at 0 K", "program": "dft", "known_error": "In our tests of r²SCAN on three strongly magnetic metals, the net moment's fall with pressure was within 12% of the measured one in two of them, but three times too small in YFe₂, and in 29 crystals whose d ln m/d ln V was 1 or more, another meta-GGA found no magnetic order in half, and typically differed by a factor of two in the rest."}, "notes": ["The remaining notes are on the crystal's structure and ground state.", "The measured crystal that matches it was made under high pressure, and may be only metastable at normal pressure.", "r²SCAN+U can choose the wrong magnetic order, or give one to a crystal that really has none.", "A U can give moments to a compound with one d electron that really has none, as it does the metal SrVO₃, and VO₂, whose ions really pair.", "With a U, an order of the d orbitals can distort a crystal far more than it really does."], "caution": "The crystal's structure or ground state is in some doubt; see the notes after the results.", "structure": {"cell": {"a": 10.525, "c": 6.373}, "sites": [["Ca", "3a", 0, 0, 0], ["Pd", "9e", 0.5, 0, 0], ["V", "3b", 0, 0, 0.5], ["V", "9d", 0.5, 0, 0.5], ["O", "18f", 0.0211, 0.1568, 0.6836], ["O", "18f", 0.0421, 0.2605, 0.0683]], "relaxed_in": "r²SCAN+U (U = 1 eV on V)", "starting_structure": "a measured one from the Crystallography Open Database"}, "values": {"log_moment_slope_with_log_volume": 1.0, "hydrostatic_bulk_modulus_GPa": 225}, "ground_state": {"method": "r²SCAN+U", "program": "dft", "energy_above_hull_meV_per_atom": 112, "magnetic_order": "ferromagnetic"}, "notes_on_the_results": {"notes": ["With 2% less and more volume (steps of 0.02 in ln V), and the shape and atoms relaxed, in the same magnetic order, the pressure changes by +4.73 and −4.28 GPa, which is a bulk modulus of 225 GPa. Each 1% of volume changes a by 0.35% and c by 0.29%.", "The integral of the spin density's size, which is 0.27 μB per atom, changes by −1.89% when squeezed and by +2.13% when stretched, so d ln m/d ln V is 1.00. The net moment doesn't change.", "The remaining notes are on the crystal's structure and ground state.", "The crystal's relaxation began in space group Im-3 with 20 atoms in the primitive cell, and didn't keep that symmetry.", "The crystal comes out as a metal with its U, which suits insulators: a U favours moments, and an order of charges or orbitals that would open a gap can be missed."]}, "run_times": {"this_property": ["r²SCAN+U relaxation in a fixed cell, 9 runs (20 atoms, 8×8×8 k-mesh, spin-polarised): from 2.2 min (1 step) to 6.7 min (5 steps) on 16 vCPUs (AMD EPYC), summing to 39 min."]}}